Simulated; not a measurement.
{"formula": "BaS", "space_group": "Fm-3m", "property": "the band gap in LAK, TASK, mTASK or HLE17, semilocal stand-ins for a hybrid", "method": {"name": "a meta-GGA made for gaps, starting from the crystal as relaxed in r²SCAN+rVV10", "program": "VASP 6.6.1", "settings": {"functional": "HLE17"}, "run_in": "HLE17", "in_general": "Each meta-GGA is self-consistent on the ground state's structure and magnetic order, without spin–orbit coupling. In our tests against measured gaps, mean errors for s–p semiconductors and wide-gap insulators were: TASK +0.1 and −0.5 eV, mTASK +0.4 and +0.5, LAK −0.2 and −2.4, HLE17 −0.3 and −1.7, and r²SCAN −0.6 and −2.5. All were low for oxides with empty d shells, and TASK averaged −0.7 in oxides and fluorides. VASP gives the levels, and our own scripts find the band edges. Any check in GPAW calls Libxc through a wrapper of our own for LAK and HLE17, and makes some of its PAW files afresh.", "caveats": ["HLE17's authors scaled its exchange and correlation empirically, partly to match semiconductors' measured band gaps, and this crystal may have been among those used."]}, "values": {"band_gap_in_HLE17_in_eV": 3.21, "excess_of_the_least_direct_gap_over_the_band_gap_in_HLE17_in_eV": 0.12}, "structure": {"cell": {"a": 6.392}, "sites": [["Ba", "4a", 0, 0, 0], ["S", "4b", 0.5, 0.5, 0.5]], "relaxed_in": "r²SCAN+rVV10", "starting_structure": "a measured one from the Crystallography Open Database"}, "notes_on_the_results": {"notes": ["Band gap in HLE17, by VASP, on the structure that r²SCAN+rVV10 gave: 3.21 eV, indirect, from Γ to X. The least direct gap is 3.33 eV, at X.", "Band gap in r²SCAN+rVV10 itself, by our DFT code in the ground state: 2.50 eV, indirect, from Γ to X."]}, "run_times": {"this_calculation": ["VASP, HLE17 ground state and band-edge search (2 atoms, 5×5×5 k-mesh): 69 s on 16 vCPUs (AMD EPYC)."]}}